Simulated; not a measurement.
{"formula": "CoP", "space_group": "Pnma", "property": "the elastic constants, and the bulk, shear and Young's moduli", "method": {"name": "small strains, starting from the crystal as relaxed in LAK", "program": "VASP 6.6.1", "run_in": "LAK", "as_run": ["VASP strained the relaxed crystal, in LAK."], "in_general": "The cell is strained slightly along each independent direction, its atoms are relaxed, and the elastic constants are read from the stresses, in the ground state's own method and magnetic order. The moduli are Hill's means for a dense polycrystal at 0 K. They say how a perfect crystal gives at first, and nothing of when it yields or breaks. Our DFT code, VASP or ABINIT gives the forces and stresses, and our own scripts fit the constants to them. Outside our DFT code they also relax the atoms, and they correct VASP's stress for its cutoff."}, "notes": ["VASP strained the relaxed crystal, in LAK."], "caution": "Some of these results are doubtful; see the notes after them.", "structure": {"cell": {"a": 5.08, "b": 3.273, "c": 5.613}, "sites": [["Co", "4c", -0.0022, 0.25, 0.2019], ["P", "4c", 0.1894, 0.25, 0.5781]], "relaxed_in": "LAK", "starting_structure": "a measured one from the Crystallography Open Database"}, "values": {"bulk_modulus_in_GPa": null, "shear_modulus_in_GPa": null, "Young's_modulus_in_GPa": null}, "notes_on_the_results": {"notes": ["Stiffness: no reliable result. A strained cell lies 1.7 meV per atom higher than it would if its stress were linear in the strain, so the stresses give no reliable elastic constants. That can happen where a strain lets an open shell's orbitals or spins settle into another state, or where the crystal is near an instability.", "A linear fit to the stresses all the same gives, in GPa, C₁₁ = 343, C₁₂ = 95.4, C₁₃ = 85.4, C₂₂ = 290, C₂₃ = 119, C₃₃ = 308, C₄₄ = 99.7, C₅₅ = 139, C₆₆ = 111 (atoms relaxed under strains of about 2%, x along a and y in the plane of a and b). Hill's mean of those gives a bulk modulus of 171 GPa and a shear modulus of 111 GPa. These numbers may be far off, and don't count as results."]}, "run_times": {"this_calculation": ["The learned potential PET-OMat, finite-difference Hessian to precondition DFT's relaxation, 7 runs (8 atoms): 10 to 12 s each on 4 vCPUs (AMD EPYC), summing to 77 s.", "VASP, LAK relaxation in a fixed cell for the elastic constants, 7 runs (8 atoms, 3,276 k-points, spin-polarised): from 23 min (2 steps) to 3.8 h (9 steps) on 32 vCPUs, summing to 16 h.", "Together these used 527 vCPU-hours."]}}